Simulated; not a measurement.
{"formula": "PuCoBC", "space_group": "P4/nmm", "property": "magnetic ground state among collinear orders", "method": {"name": "r²SCAN", "program": "dft", "known_error": "On compounds of Ce, Yb and the actinides in our tests, it told rightly whether a magnet has a net moment or is an antiferromagnet in 29 of 41, and gave moments to 30 of 43 that have no magnetic order."}, "notes": ["The moments are spins alone, and a site's is that within a sphere whose radius is about 0.4 of its atom's shortest bond.", "The values with spin–orbit coupling rest on a further run, with no atom moved and the spins started along c. All the others leave it out. A small change in an actinide's spin doesn't show that the coupling matters little.", "The polarisation is averaged over about 0.1 eV.", "Moments that are too large can reverse the polarisation's sign, as they do in iron.", "r²SCAN puts the magnetic metals Cr, Fe and Co too low in energy beside many of their compounds, so one that has been made can seem unstable, most of all where that element is among its competing phases.", "A partly filled 5f shell has several states in r²SCAN, and a calculation can end in one that is up to 0.1 eV per atom above the lowest, with another gap and another ranking of the magnetic orders. In our tests, r²SCAN's volumes for metals with moments on plutonium ran from 6% too small to 10% too large.", "The moments on plutonium are the spins alone, without the orbital moment, which opposes the spin and is usually as large or larger. The real moments on plutonium, and their order, may be quite different, and in many such metals they vanish.", "In our tests r²SCAN made most magnetic metals' net moments too large, a few by over half. A weak moment can be several times too large, and even a large one may not be real.", "DFT can miss strong correlation in the 5f bands of plutonium, so the real states at the Fermi level may be quite different."], "caution": "Some of these results are doubtful; see the notes after them.", "structure": {"origin_choice": 2, "cell": {"a": 3.58, "c": 7.393}, "sites": [["Pu", "2c", 0.25, 0.25, 0.3262], ["Co", "2a", 0.75, 0.25, 0], ["B", "2c", 0.25, 0.25, 0.8615], ["C", "2c", 0.25, 0.25, 0.648]], "relaxed_in": "r²SCAN", "starting_structure": "a calculated one from the Alexandria database"}, "values": {"magnetic_order": "ferrimagnetic", "kind_of_order_is_decided_in_this_method": true, "net_moment_μB_per_formula_unit": 4.12, "magnetisation_T": 1.01, "site_moments_μB": {"Pu": 3.85, "Co": [0.08, -0.51], "C": -0.13}, "spin_polarisation_at_fermi_level_percent": 68, "with_spin_orbit": {"sizes_of_spin_moments_μB": {"Pu": 3.61, "Co": {"from": 0.12, "to": 0.43}}, "net_spin_moment_μB_per_formula_unit": 3.92}, "without_it_on_the_same_k_points": {"sizes_of_spin_moments_μB": {"Pu": 3.84, "Co": {"from": 0.06, "to": 0.52}}, "net_spin_moment_μB_per_formula_unit": 4.11}}, "ground_state": {"method": "r²SCAN", "program": "dft", "energy_above_hull_meV_per_atom": 16}, "notes_on_the_results": {"notes": ["By their coarse meshes of k-points, the list's energies can be several meV off.", "Spins are opposed in all of the Co–Pu pairs at 3.00 Å and in none of the Co–Co pairs at 3.58 Å.", "This is the lowest state found from 14 collinear starts. The list's distances and energies, per magnetic atom, are from rougher runs with fewer k-points, on the structure relaxed from parallel spins. With the two compared states relaxed and with the full k-points, the best other state whose large spins aren't parallel (spins opposed in none of the pairs at 3.57 Å, all at 3.59 Å, all at 5.50 Å and none at 7.44 Å) lies 18.8 meV per magnetic atom higher. The list leaves out further states, from −26 up. The atoms that count as magnetic here are all of the Pu and half of the Co."]}}